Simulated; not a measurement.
{"formula": "CuZn", "space_group": "Pm-3m", "property": "sound speeds, the Debye temperature, and rough estimates of the thermal conductivity", "method": {"name": "Christoffel's equation for sound, starting from the crystal as relaxed in revTPSS", "program": "VASP 6.6.1", "run_in": "revTPSS", "by_quantity": ["Debye temperature, longitudinal speed of sound, transverse speed of sound: revTPSS, from the elastic constants"], "in_general": "The elastic constants, from strained cells in the ground state's own method, give the speeds and the Debye temperature. Cahill's model gives the conductivity of a glass, and Slack's formula a rough one for the crystal, with no scattering calculated and the anharmonicity guessed from Poisson's ratio. In our test on 51 measured crystals, with r²SCAN's elastic constants, Slack's was typically off by a factor of 2.6, either way. The ground state's own program gives the stresses. Our own scripts fit the elastic constants to them, and apply the published formulas."}, "structure": {"cell": {"a": 2.901}, "sites": [["Cu", "1a", 0, 0, 0], ["Zn", "1b", 0.5, 0.5, 0.5]], "relaxed_in": "revTPSS", "starting_structure": "a measured one from the Crystallography Open Database"}, "values": {"longitudinal_sound_speed_of_a_polycrystal_in_km/s": 4.79, "shear_sound_speed_of_a_polycrystal_in_km/s": 2.19, "Debye_mean_of_the_sound_speeds_in_km/s": 2.18, "highest_sound_speed_in_any_direction_in_km/s": 5.73, "lowest_sound_speed_in_any_direction_in_km/s": 0.92, "acoustic_impedance_of_a_polycrystal_in_MRayl": 42.0, "Debye_temperature_from_the_elastic_constants_in_K": 281, "least_lattice_thermal_conductivity_at_300_K_by_Cahill's_model_in_W/(m_K)": 0.87, "lattice_thermal_conductivity_at_300_K_by_Slack's_formula_in_W/(m_K)": null}, "notes_on_the_results": {"notes": ["Sound, from the elastic constants by VASP's revTPSS: in a polycrystal 4.79 km/s lengthwise and 2.19 in shear, from a bulk modulus of 145 GPa, a shear modulus of 41.9 GPa and a density of 8.77 g/cm³. Its acoustic impedance is 42.0 MRayl.", "The three waves' speeds in km/s are 4.20, 3.49 and 3.49 along a. Over all directions they range from 0.92 to 5.73.", "Debye temperature: 281 K, from a mean speed of 2.18 km/s, which is over the single crystal's directions and weights the slowest waves most.", "Cahill's model gives 0.87 W/(m K) at 300 K for the conductivity that its lattice would have as a glass, which is roughly the least that it could have.", "In revTPSS it is a metal, whose electrons carry and scatter heat, so Slack's estimate is left out."]}, "run_times": {"this_calculation": ["The learned potential PET-OMat, finite-difference Hessian to precondition DFT's relaxation, 2 runs (2 atoms): 1 s each on 4 vCPUs (AMD EPYC).", "VASP, revTPSS relaxation in a fixed cell for the elastic constants, 2 runs (2 atoms, 28×28×28 k-mesh, 1 step): 4.1 to 4.2 min each on 16 vCPUs (AMD EPYC).", "Together these used 2.2 vCPU-hours."]}}